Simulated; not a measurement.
{"formula": "NaLiCdTe2", "space_group": "P3m1", "property": "spin–orbit splittings at the band edges", "method": {"name": "r²SCAN with spin–orbit coupling", "program": "dft", "known_error": "In our tests on 11 semiconductors with no atom heavier than tellurium, r²SCAN's split-off energies were typically 5% under the measured ones (in Carrier and Wei, arXiv:cond-mat/0403409), while its gaps are usually too narrow, and its spin splittings have had only one test against measurement (Sakano et al., arXiv:1205.3005)."}, "notes": ["The bands, and so the gap, were made self-consistent with spin–orbit coupling, with no atom moved.", "The remaining notes are on the crystal's structure and ground state.", "The gap in r²SCAN+rVV10 is typically 20 to 30% too narrow, by our tests.", "With spin–orbit coupling a gap in r²SCAN+rVV10 is usually too narrow, so it needn't be nearer the real one than the gap without."], "structure": {"cell": {"a": 4.604, "c": 7.642}, "sites": [["Na", "1a", 0, 0, 0], ["Li", "1b", "1/3", "2/3", 0.3257], ["Cd", "1c", "2/3", "1/3", 0.586], ["Te", "1b", "1/3", "2/3", 0.7292], ["Te", "1c", "2/3", "1/3", 0.2213]], "relaxed_in": "r²SCAN+rVV10", "starting_structure": "a calculated one, made by putting other elements into a structure from the Materials Project or the Crystallography Open Database and relaxing it with the learned potential PET-OMat"}, "values": {"r²SCAN_gap_without_the_coupling_eV": 1.55, "r²SCAN_gap_with_the_coupling_eV": 1.3, "valence_top_at": "Γ", "conduction_bottom_at": "Γ", "valence_spin_splitting_meV": 0, "valence_spin_splitting_coefficient_α_eV_Å": "under 0.05", "conduction_spin_splitting_meV": 5, "conduction_spin_splitting_coefficient_α_eV_Å": 0.33}, "ground_state": {"method": "r²SCAN+rVV10", "program": "dft", "energy_above_hull_meV_per_atom": 0, "magnetic_order": "none"}, "notes_on_the_results": {"notes": ["Without the coupling, the valence edge at Γ has three levels within 88 meV. With it, the second pair of levels there lies 64 meV lower than the first, and the third 732 meV lower. The closest fit to one threefold level has a split-off energy of 696 meV. That doesn't count as a value, since without the coupling another level lies 681 meV lower, and the coupling here may be strong enough to mingle the two.", "Without the coupling, the conduction edge isn't a threefold level that lies clear of the other bands, so it gets no split-off energy.", "Spins at the valence edge: the band's two branches lie within 1 meV of each other. Near Γ they have no splitting that is linear in k, or one with a coefficient under 0.05 eV Å. The fit gives about 0.014, which is too small to be resolved here.", "Spins at the conduction edge: the band's two branches lie 5.5 meV apart. The edge lies 0.008 Å⁻¹ from Γ, where time reversal makes them meet, and under 1 meV lower than the band there. Near Γ they part by 2αk, with a linear coefficient α of 0.33 eV Å across [0 0 1] and next to nothing along it. The spins circle round the point at right angles to k, in Rashba's pattern. Their component along any one axis makes up at most 50% of their squared length, with each direction of k weighted by its splitting squared. Rashba's pattern makes up 100% of the spins' squared length, with the same weights."]}, "run_times": {"this_property": ["r²SCAN single point, 2 runs (5 atoms): 6 s (75 k-points) and 11 s (320 k-points) on 4 vCPUs (Intel Xeon).", "r²SCAN single point with band energies, 2 runs (5 atoms, 75 k-points): 6 s (bands at 7 k-points) and 11 s (bands at 68 k-points) on 4 vCPUs (Intel Xeon).", "r²SCAN+SOC single point with band energies (5 atoms, 75 k-points, with a search for the band edges over many further k-points): 8 s on 16 vCPUs (AMD EPYC).", "Together these used 4.4 vCPU-minutes."]}}